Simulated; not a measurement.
{"formula": "Ni2MnGa", "space_group": "C2/m", "property": "electric field gradients and quadrupole couplings", "method": {"name": "r²SCAN", "program": "our DFT code", "known_error": "In our tests on 74 crystals, none a known magnet or with a U, 83 quadrupole couplings lay typically 10% from the measured ones, but small ones can be far off, and in four salts with nearly degenerate d orbitals Fe's Mössbauer splittings were mostly 1.6 to 3 times too large."}, "notes": ["The gradients are for atoms at rest. Vzz is the tensor's principal value of largest size. A coupling is the size of eQVzz/h, for the isotope's tabulated quadrupole moment Q (Stone, IAEA, INDC(NDS)-0833, 2021). A site's number counts its element's sites in the structure's order.", "The gradients are those of the magnetic state, whose order, uneven filling of the orbitals or slight distortion can give a site a gradient or an asymmetry that the structure's symmetry forbids. Where it makes a site's atoms differ, the largest is given. An NQR line leaves out the hyperfine field of that order, which would split it.", "The remaining notes are on the crystal's structure and ground state.", "r²SCAN can give a metal moments that are too large, or that the real one lacks, and can choose the wrong order."], "caution": "Some of these results are doubtful; see the notes after them.", "values": {"sites": {"Ni1": {"Vzz_1e21_V_per_m2": -1.95, "asymmetry": 0.64, "isotope": "61Ni", "quadrupole_coupling_size_MHz": 7.62, "highest_NQR_line_MHz": 4.06}, "Ni2": {"Vzz_1e21_V_per_m2": 1.4, "asymmetry": 0.71, "isotope": "61Ni", "quadrupole_coupling_size_MHz": 5.48, "highest_NQR_line_MHz": 2.96}, "Ni3": {"Vzz_1e21_V_per_m2": -1.7, "asymmetry": 0.75, "isotope": "61Ni", "quadrupole_coupling_size_MHz": 6.65, "highest_NQR_line_MHz": 3.62}, "Mn1": {"Vzz_1e21_V_per_m2": -0.59, "asymmetry": 0.41, "isotope": "55Mn", "quadrupole_coupling_size_MHz": 4.71, "highest_NQR_line_MHz": 1.37}, "Mn2": {"Vzz_1e21_V_per_m2": -0.41, "asymmetry": 0.88, "isotope": "55Mn", "quadrupole_coupling_size_MHz": 3.27, "highest_NQR_line_MHz": 0.882}, "Mn3": {"Vzz_1e21_V_per_m2": 0.21, "asymmetry": 0.15, "isotope": "55Mn", "quadrupole_coupling_size_MHz": 1.68, "highest_NQR_line_MHz": 0.501}, "Ga1": {"Vzz_1e21_V_per_m2": 0.35, "asymmetry": 0.32, "Vzz_axis": "at 49° to its shortest bond (to Ni)", "isotope": "69Ga", "quadrupole_coupling_size_MHz": 1.43, "highest_NQR_line_MHz": 0.727}, "Ga2": {"Vzz_1e21_V_per_m2": -0.56, "asymmetry": 0.18, "Vzz_axis": "along b (towards a neighbouring Mn)", "isotope": "69Ga", "quadrupole_coupling_size_MHz": 2.3, "highest_NQR_line_MHz": 1.16}, "Ga3": {"Vzz_1e21_V_per_m2": -0.42, "asymmetry": 0.82, "Vzz_axis": "along b (towards a neighbouring Mn)", "isotope": "69Ga", "quadrupole_coupling_size_MHz": 1.73, "highest_NQR_line_MHz": 0.958}}}, "structure": {"cell": {"a": 21.205, "b": 5.497, "c": 4.191, "beta": 101.51}, "sites": [["Ni", "4g", 0, 0.2498, 0], ["Ni", "8j", 0.1002, 0.2501, 0.6744], ["Ni", "8j", 0.1997, 0.2499, 0.2414], ["Mn", "2c", 0, 0, 0.5], ["Mn", "4i", 0.2003, 0, 0.738], ["Mn", "4i", 0.4003, 0, 0.8329], ["Ga", "2d", 0, 0.5, 0.5], ["Ga", "4i", 0.1, 0, 0.1674], ["Ga", "4i", 0.3001, 0, 0.2623]], "relaxed_in": "r²SCAN", "starting_structure": "a calculated one from the Open Quantum Materials Database"}, "ground_state": {"method": "r²SCAN", "program": "our DFT code", "energy_above_hull_meV_per_atom": 0, "magnetic_order": "ferromagnetic"}, "notes_on_the_results": {"notes": ["At Ga1, a coarser mesh of k-points changes the gradient by 11%.", "At Ga2, a coarser mesh of k-points changes the gradient by 8%.", "At Ga3, a coarser mesh of k-points changes the gradient by 9%.", "By Löwdin's projections, Ga1's p orbital along the axis of Vzz holds 0.99 electrons, and the two across it 0.97 each on average; Ga2's p orbital along the axis of Vzz holds 0.98 electrons, and the two across it 0.99 each on average; Ga3's p orbital along the axis of Vzz holds 0.98 electrons, and the two across it 0.98 each on average. These counts move charge from anions to cations, so they compare only between sites with like neighbours, and to about 0.03 electron. In our tests an imbalance of under 0.2 electron followed the gradient poorly.", "The gradient at Ni1, Ni2 and Ni3 is less sure than the known error says. In our repeats of gradients over 0.3 × 10²¹ V/m² that passed our other checks, our DFT code's and VASP's sizes differed by over a quarter at 17 of 48 sites of Ni and 12 of 44 of Ir, against 4% of all others.", "At Ni1, Ni2, Ni3, Mn1, Mn2 and Mn3, a coarser mesh of k-points may change the gradient by up to a quarter, or by 0.04 × 10²¹ V/m² where it is small.", "Where the asymmetry is near 1, Vzz's sign and axis say little."]}, "run_times": {"this_property": ["Our DFT code, r²SCAN single point with electric field gradients, 2 runs (20 atoms, spin-polarised): 1.9 min (384 k-points) and 3.8 min (900 k-points) on 16 vCPUs (AMD EPYC).", "Our DFT code, r²SCAN single point (20 atoms, 384 k-points, spin-polarised): 2.3 min on 16 vCPUs (AMD EPYC).", "Together these used 2.1 vCPU-hours."]}}